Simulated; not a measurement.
{"formula": "Fe6ZnP4", "space_group": "Amm2", "property": "relaxed structure and formation energy", "method": {"name": "r²SCAN", "program": "dft", "known_error": "On magnetic metals in our tests, it missed measured formation enthalpies by 0.08 eV per atom and volumes by 2% on average. Its competing phases and elements may have used any of our builds. Put on one zero, their energies agreed within 0.13 meV per atom in nine of ten, but about one magnetic run in fifty ended in another state."}, "notes": ["A learned potential took the relaxation's first steps, and DFT finished it. No distortion of lower symmetry was looked for, except any that an order of spins or orbitals brings, so the crystal may be unstable against one.", "The hull is built from a list of measured and predicted phases of these elements, in the same method. Most of those were relaxed by a learned potential and then loosely by DFT, which in a few left the potential's cell as it was.", "In our tests the cohesive energies of 22 transition metals missed by 0.4 eV per atom on average, and a compound carries its elements' errors in proportion.", "The states at the Fermi level are averaged over about 0.1 eV.", "A label such as Fe1 counts that element's sites, in the structure's order.", "Our list of phases has no other structure of this formula, so none was compared.", "r²SCAN puts the magnetic metals Cr, Fe and Co too low in energy beside many of their compounds, so one that has been made can seem unstable, most of all where that element is among its competing phases. In our tests, the formation energies of CoSb, Co₂P, Zr₂Co, HfCo₂, FeGe, FeSi and Cr₃Si lay about 0.1 to 0.2 eV per atom above measured ones, but those of Pt's alloys with Cr or Fe (CrPt₃, FePt, FePt₃ and Fe₃Pt) lay about as far below.", "r²SCAN can give a metal moments that are too large, or that the real one lacks, and can choose the wrong order."], "caution": "Some of these results are doubtful; see the notes after them.", "values": {"formation_energy_eV_per_atom": -0.252, "energy_above_hull_meV_per_atom": 90, "cohesive_energy_eV_per_atom": 4.16, "band_gap_eV": 0.0, "states_at_fermi_level_per_eV_per_atom": 0.45, "unenhanced_sommerfeld_coefficient_mJ_per_K2_per_mol_of_atoms": 1.06, "density_g_per_cm3": 6.71, "volume_Å3_per_atom": 11.8, "magnetic_order": "ferrimagnetic", "kind_of_order_is_decided_in_this_method": false, "net_moment_μB_per_formula_unit": 5.88, "dimensions_of_bonding": 3, "is_polar": true, "nearest_neighbours_Å": {"Fe–P": 2.18, "Zn–P": 2.63}, "neighbours": {"Fe1": "5 P (4 at 2.31 and 1 at 2.36 Å) and 6 Fe (2 at 2.63 and 4 at 2.70 Å)", "Fe2": "4 P (2 at 2.27 and 2 at 2.34 Å), 6 Fe (4 at 2.59 and 2 at 2.80 Å) and 2 Zn at 2.98 Å [FeP₄ tetrahedron, angles 88 to 116°]", "Fe3": "5 P (4 at 2.37 and 1 at 2.41 Å) and 6 Fe at 2.59 to 2.72 Å", "Fe4": "4 P (1 at 2.18, 1 at 2.19 and 2 at 2.27 Å), 6 Fe (4 at 2.70, 1 at 2.80 and 1 at 2.84 Å) and 2 Zn at 2.74 Å [FeP₄ tetrahedron, angles 91 to 114°]", "Zn": "6 P (2 at 2.63 and 4 at 2.67 Å) and 6 Fe (4 at 2.74 and 2 at 2.98 Å) [ZnP₆ trigonal prism]", "P1": "9 Fe at 2.27 to 2.41 Å", "P2 and P3": "6 Fe at 2.18 to 2.37 Å and 2 Zn at 2.63 to 2.67 Å"}, "shortest_distances_of_other_pairs_Å": {"Zn–Zn": 3.24}, "lowest_mixture_of_other_formulas": [{"formula": "FeP", "space_group": "Pnma", "share_of_atoms": 0.586, "formation_energy_eV_per_atom": -0.45, "structure_is_from": "the Materials Project"}, {"formula": "Fe3P", "space_group": "I-4", "share_of_atoms": 0.283, "formation_energy_eV_per_atom": -0.264, "structure_is_from": "the Materials Project"}, {"formula": "Fe4Zn9", "space_group": "I-43m", "share_of_atoms": 0.131, "formation_energy_eV_per_atom": -0.031, "structure_is_from": "the Materials Project"}], "energy_above_that_mixture_meV_per_atom": 90}, "structure": {"cell": {"a": 3.236, "b": 6.714, "c": 11.943}, "sites": [["Fe", "2a", 0, 0, 0], ["Fe", "2b", 0.5, 0, 0.3392], ["Fe", "4d", 0, 0.2022, 0.8112], ["Fe", "4e", 0.5, 0.2113, 0.1366], ["Zn", "2a", 0, 0, 0.5484], ["P", "2a", 0, 0, 0.1979], ["P", "2b", 0.5, 0, 0.7217], ["P", "4e", 0.5, 0.2319, 0.9548]], "relaxed_in": "r²SCAN", "before_relaxation": {"source": "a calculated one from the Alexandria database", "space_group": "P-6m2", "cell": {"a": 6.616, "c": 3.28}, "sites": [["Fe", "3j", 0.5385, 0.4615, 0], ["Fe", "3k", 0.1952, 0.8048, 0.5], ["Zn", "1a", 0, 0, 0], ["P", "1c", "1/3", "2/3", 0], ["P", "3k", 0.8134, 0.1866, 0.5]]}}, "notes_on_the_results": {"notes": ["The crystal's relaxation began in space group P-6m2 with 11 atoms in the primitive cell, and didn't keep that symmetry.", "Through their 5 P, Fe1 and Fe3 each share edges with 8 Fe and 2 Zn, and corners with 12 Fe (Fe–P–Fe 112 to 136°) and 4 Zn. Through their 4 P, Fe2 and Fe4 each share edges with 6 Fe and 2 Zn, and corners with 14 Fe (Fe–P–Fe 88 to 142°). Through its 6 P, Zn shares faces with 2 Zn, edges with 12 Fe, and corners with 12 Fe.", "The formation energy is relative to ferromagnetic bcc Fe, hcp Zn and black P (measured enthalpies usually start from red P or else from white P, which lies higher).", "The magnetic order is undecided, since the lowest states are too close to rank with confidence."]}, "run_times": {"relaxation_and_ground_state": ["The learned potential PET-OMat, first guess at the structure, which DFT may not use (11 atoms): 10 s on 4 vCPUs (AMD EPYC).", "r²SCAN single point, 11 runs (11 atoms): from 12 s (468 k-points, light settings) to 47 s (648 k-points, spin-polarised, light settings) on 4 vCPUs (AMD EPYC), summing to 4.7 min.", "r²SCAN single point, 32 runs (spin-polarised): from 12 s (11 atoms, 468 k-points, light settings) to 57 s (22 atoms, 234 k-points, light settings) on 16 vCPUs (AMD EPYC), summing to 10 min.", "r²SCAN relaxation, 9 runs (spin-polarised): from 19 s (11 atoms, 432 k-points, 7 steps) to 43 s (11 atoms, 432 k-points, 10 steps) on 16 vCPUs (AMD EPYC), summing to 4.7 min.", "r²SCAN single point with band energies (11 atoms, 660 k-points, bands at 295 k-points, spin-polarised): 46 s on 16 vCPUs (AMD EPYC).", "Together these used 4.6 vCPU-hours."]}}